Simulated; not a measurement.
{"formula": "Cu2Au5Al", "space_group": "Pbam", "property": "relaxed structure and formation energy", "method": {"name": "r²SCAN", "program": "our DFT code", "known_error": "On alloys and other crystals with few anions or none in our tests, it missed measured formation enthalpies by 0.05 eV per atom and volumes by 1.5% on average. Its competing phases and elements may have used any of our builds. Put on one zero, their energies agreed within 0.13 meV per atom in nine of ten, but about one magnetic run in fifty ended in another state."}, "notes": ["A learned potential took the relaxation's first steps, and DFT finished it. No distortion of lower symmetry was looked for, except any that an order of spins or orbitals brings, so the crystal may be unstable against one.", "The values with spin–orbit coupling rest on a further run, with no atom moved. All the others leave it out. In our tests on six compounds, our DFT code and VASP differed by 0.01 eV per atom on average in the coupling's effect on the formation energy.", "The hull is built from a list of measured and predicted phases of these elements, in the same method. Most of those were relaxed by a learned potential and then loosely by DFT, which in a few left the potential's cell as it was.", "In our tests the cohesive energies of 22 transition metals missed by 0.4 eV per atom on average, and a compound carries its elements' errors in proportion.", "The states at the Fermi level are averaged over about 0.1 eV.", "A label such as Au1 counts that element's sites, in the structure's order.", "The formation energy is relative to fcc Cu, fcc Au and fcc Al.", "Our list of phases has no other structure of this formula, so none was compared."], "structure": {"cell": {"a": 5.548, "b": 10.971, "c": 4.113}, "sites": [["Cu", "4g", 0.1981, 0.1325, 0], ["Au", "2b", 0, 0, 0.5], ["Au", "4g", 0.2054, 0.3897, 0], ["Au", "4h", 0.0603, 0.7356, 0.5], ["Al", "2d", 0, 0.5, 0.5]], "relaxed_in": "r²SCAN", "before_relaxation": {"source": "a calculated one from the Alexandria database", "space_group": "Pbam", "cell": {"a": 5.571, "b": 11.085, "c": 4.198}, "sites": [["Cu", "4g", 0.1906, 0.1345, 0], ["Au", "2b", 0, 0, 0.5], ["Au", "4g", 0.2002, 0.391, 0], ["Au", "4h", 0.0663, 0.735, 0.5], ["Al", "2d", 0, 0.5, 0.5]]}}, "values": {"formation_energy_eV_per_atom": -0.151, "energy_above_hull_meV_per_atom": 11, "cohesive_energy_eV_per_atom": 3.71, "band_gap_eV": 0.0, "states_at_fermi_level_per_eV_per_atom": 0.28, "unenhanced_sommerfeld_coefficient_mJ_per_K2_per_mol_of_atoms": 0.67, "density_g_per_cm3": 15.11, "volume_Å3_per_atom": 15.65, "magnetic_order": "none", "formation_energy_with_spin_orbit_eV_per_atom": -0.164, "band_gap_with_spin_orbit_eV": 0.0, "states_at_fermi_level_with_spin_orbit_per_eV_per_atom": 0.28, "dimensions_of_bonding": 3, "is_polar": false, "nearest_neighbours_Å": {"Au–Al": 2.61, "Cu–Au": 2.7}, "neighbours": {"Cu": "10 Au at 2.70 to 2.89 Å and 2 Al at 3.02 Å [cuboctahedron]", "Au1": "4 Cu at 2.75 Å, 2 Al at 2.77 Å and 6 Au (4 at 2.89 and 2 at 2.92 Å) [cuboctahedron]", "Au2": "2 Al at 2.64 Å, 4 Cu at 2.72 to 2.83 Å and 6 Au (2 at 2.88, 2 at 2.89 and 2 at 2.96 Å)", "Au3": "1 Al at 2.61 Å, 4 Cu (2 at 2.70 and 2 at 2.89 Å) and 7 Au at 2.79 to 2.96 Å [cuboctahedron]", "Al": "8 Au (2 at 2.61, 4 at 2.64 and 2 at 2.77 Å) and 4 Cu at 3.02 Å [cuboctahedron]"}, "shortest_distances_of_other_pairs_Å": {"Cu–Cu": 3.64}, "lowest_mixture_of_other_formulas": [{"formula": "Cu2Au6Al", "space_group": "Fmmm", "share_of_atoms": 0.675, "formation_energy_eV_per_atom": -0.151, "structure_is_by_analogy": true}, {"formula": "Cu3Au4Al", "space_group": "I4/mmm", "share_of_atoms": 0.2, "formation_energy_eV_per_atom": -0.16, "structure_is_from": "Alexandria"}, {"formula": "CuAu3Al", "space_group": "Cmcm", "share_of_atoms": 0.125, "formation_energy_eV_per_atom": -0.223, "structure_is_from": "Alexandria"}], "energy_above_that_mixture_meV_per_atom": 11}, "notes_on_the_results": {"notes": ["The relaxed crystal is itself among the listed phases, one from Alexandria.", "No lower state came from starting with parallel spins."]}, "run_times": {"relaxation_and_ground_state": ["The learned potential PET-MAD, first guess at the structure, which DFT may not use (16 atoms): 13 s on 4 vCPUs (Intel Xeon).", "Our DFT code, r²SCAN single point, 5 runs (16 atoms): from 19 s (140 k-points, spin-polarised, light settings) to 93 s (378 k-points) on 4 vCPUs, summing to 3.5 min.", "Our DFT code, r²SCAN relaxation (16 atoms, 168 k-points, 5 steps): 11 s on 16 vCPUs (AMD EPYC).", "Our DFT code, r²SCAN relaxation (16 atoms, 378 k-points, 5 steps): 58 s on 4 vCPUs (AMD EPYC 9R45).", "Our DFT code, r²SCAN single point with band energies (16 atoms, 180 k-points, bands at 158 k-points): 69 s on 4 vCPUs (Intel Xeon 6975P-C).", "Our DFT code, r²SCAN single point with density of states (16 atoms, 108 k-points, 864-point k-mesh for the density of states): 47 s on 4 vCPUs (Intel Xeon 6975P-C).", "Our DFT code, r²SCAN+SOC single point with density of states (16 atoms, 108 k-points, 864-point k-mesh for the density of states): 5 s on one H100 GPU.", "Together these used 29 vCPU-minutes and 5 s of an H100."]}}